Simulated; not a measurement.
{"formula": "KNaHg2Br6", "space_group": "R-3", "property": "refractive index and optical absorption", "method": {"name": "r²SCAN+rVV10 by independent particles, moved to HSE06's gap, without excitons, local fields, phonons or spin–orbit coupling", "program": "dft", "known_error": "In our tests on 54 crystals with direct gaps over 1.2 eV, it missed the refractive index measured below the gap by 3% on average, while Abbe numbers were about a quarter too high, and absorption near the edge was often only half the measured."}, "notes": ["If p, d or f levels of Hg form a band edge, spin–orbit coupling mixes them, which can shrink the spread between polarisations.", "The onsets share the error of HSE06's gap. In our tests on 150 semiconductors to which it gave 1 to 4 eV, HSE06 missed the measured gap by 0.3 eV on average, and was up to about 1 eV too narrow in ionic ones.", "The remaining notes are on the crystal's structure and ground state.", "The gap of a halide in r²SCAN+rVV10 is typically 25 to 35% too narrow, by our tests.", "With spin–orbit coupling a gap in r²SCAN+rVV10 is usually too narrow, so it needn't be nearer the real one than the gap without."], "caution": "Some of these results are doubtful; see the notes after them.", "structure": {"cell": {"a": 7.595, "c": 20.186}, "sites": [["K", "3a", 0, 0, 0], ["Na", "3b", 0, 0, 0.5], ["Hg", "6c", 0, 0, 0.248], ["Br", "18f", 0.0097, 0.318, 0.4186]], "relaxed_in": "r²SCAN+rVV10", "starting_structure": "a calculated one from the Alexandria database"}, "values": {"refractive_index_at_long_wavelengths": 1.85, "electronic_permittivity": 3.43, "refractive_index_at_589_nm": 1.92, "refractive_index_at_589_nm_by_polarisation": {"across c": 2.02, "along c": 1.7}, "birefringence_at_long_wavelengths": 0.264, "birefringence_at_589_nm": 0.316, "abbe_number": 16, "onset_of_direct_absorption_at_1_per_μm_eV": 3.57, "onset_above_band_gap_eV": 0.01, "onset_of_direct_absorption_at_10_per_μm_eV": 4.02, "direct_absorption_at_589_nm_per_μm": 0, "efficiency_of_an_ideal_solar_cell_0.5_μm_thick_by_direct_absorption_percent": 1.0}, "ground_state": {"method": "r²SCAN+rVV10", "program": "dft", "energy_above_hull_meV_per_atom": 64, "magnetic_order": "none"}, "notes_on_the_results": {"notes": ["Every transition is moved up by 0.79 eV, which makes the least direct gap 3.56 eV, as in HSE06. That is also its band gap.", "The transition across r²SCAN+rVV10's least direct gap, at Γ, is allowed: its Kane energy 2|p|²/m is 3.11 eV, as a mean over polarisations (4.7 across c and 0.00 along c). That is summed over the 2 transitions within about 0.03 eV of the lowest.", "Some polarisation reaches 1 per μm at 3.56 eV, and at 3.67 eV all of them do, a spread of 0.10 eV. By axis, it is first reached at 3.56 eV across c and 3.67 eV along c.", "Up to 11 eV, the mean ε₂, smoothed by 0.1 eV, has peaks of 4.8 at 4.7 eV, 2.8 at 5.8 eV, 2.3 at 7.2 eV and 6.1 at 9.9 eV.", "Spin–orbit coupling, which is left out, narrows the least direct gap by 0.11 eV, and may move the onsets by as much."]}, "run_times": {"this_property": ["HSE06 single point with band energies (10 atoms, 3×3×3 k-mesh, bands at 3 k-points): 9 s on 16 vCPUs (AMD EPYC).", "r²SCAN+rVV10 single point with independent-particle optics (10 atoms, 4×4×4 k-mesh, 108 bands, k·p interpolation between the k-points): 41 s on 4 vCPUs (Intel Xeon).", "r²SCAN+rVV10 single point with independent-particle optics (10 atoms, 4×4×4 k-mesh, 1 k-point for the optics, 24 empty bands): 32 s on 4 vCPUs (Intel Xeon).", "Together these used 7.3 vCPU-minutes."]}}